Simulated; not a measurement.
{"formula": "BaMn2As2", "space_group": "I4/mmm", "property": "magnetic ordering temperature, exchange couplings and magnons", "method": {"name": "r²SCAN linear response, with a classical Monte Carlo", "program": "The DFT code and UppASD 6.0.2"}, "notes": ["The spins are turned slightly, with all the electrons free to relax, and the energy is mapped on E = −Σ J e·e over pairs of unit vectors, so a positive J favours parallel spins.", "The magnons are from linear spin-wave theory without anisotropy.", "The Curie–Weiss temperature is much rougher than an ordering temperature, and can have the wrong sign where couplings compete.", "A coupling's neighbours are the number of such pairs that an atom of its first site has, on average.", "With the same couplings, quantum spins S would have mean-field and Curie–Weiss temperatures (S + 1)/S times as large as these classical ones.", "The remaining notes are on the crystal's structure and ground state.", "r²SCAN can choose the wrong magnetic order, or give one to a crystal that really has none."], "caution": "Some of these results are doubtful; see the notes after them.", "structure": {"cell": {"a": 4.163, "c": 13.487}, "sites": [["Ba", "2a", 0, 0, 0], ["Mn", "4d", 0, 0.5, 0.25], ["As", "4e", 0, 0, 0.3593]], "relaxed_in": "r²SCAN", "starting_structure": "a calculated one from the Materials Project"}, "values": {"neel_temperature_K": 423, "mean_field_temperature_K": 995, "curie_weiss_temperature_K": -2380, "model_keeps_the_order": true, "magnon_bandwidth_meV": 115, "fastest_magnon_speed_km_per_s": 36, "slowest_magnon_speed_km_per_s": 30, "mean_spins_with_what_they_induce_μB": {"Mn": 4.48}, "chief_couplings": [{"pair": "Mn–Mn", "distance_Å": 2.94, "neighbours": 4, "spins": "opposed", "J_meV": -98.6}, {"pair": "Mn–Mn", "distance_Å": 4.16, "neighbours": 4, "spins": "parallel", "J_meV": -39.2}, {"pair": "Mn–Mn", "distance_Å": 6.74, "neighbours": 2, "spins": "opposed", "J_meV": -12.3}, {"pair": "Mn–Mn", "distance_Å": 7.36, "neighbours": 8, "spins": "parallel", "J_meV": -3.2}, {"pair": "Mn–Mn", "distance_Å": 7.92, "neighbours": 4, "spins": "opposed", "J_meV": -3.4}, {"pair": "Mn–Mn", "distance_Å": 7.92, "neighbours": 4, "spins": "opposed", "J_meV": -1.0}]}, "measured": ["The measured magnetic order is antiferromagnetic, in a G-type pattern, at 10 K, by neutron diffraction, on a powder (Singh et al., arXiv:0907.4094, 2009).", "The measured Néel temperature is 625 K, by neutron diffraction, on a powder (Singh et al., arXiv:0907.4094, 2009).", "The measured speed of spin waves is about 28.87 km/s, along c, from the fitted exchange constants, at 8 K, by inelastic neutron scattering, on a powder (Johnston et al., arXiv:1106.0206, 2011).", "A real order can be non-collinear, or repeat over a longer distance than any of the few arrangements that are calculated.", "Measured: Néel temperature 625 K (ThCr2Si2 type)."], "ground_state": {"method": "r²SCAN", "program": "dft", "energy_above_hull_meV_per_atom": 0, "magnetic_order": "antiferromagnetic"}, "notes_on_the_results": {"notes": ["In this calculation it is an insulator.", "All of one atom's couplings add up to: Mn +257 meV. In such a sum each counts as positive where it favours this order. The model fades them out between 7 and 14 Å, and each sum is of the faded ones, though the chief couplings are given whole. In the model, parallel spins lie 437 meV per spin above this order, with the structure held.", "In the model this order is stable against every small turn, so no spiral, canting or other order lies lower.", "Couplings that oppose this order cancel 42% of those that favour it. The Monte Carlo's figure is sensitive to errors in that share.", "The response is on a k-mesh of 243 points, with a smearing of 0.05 eV.", "For Cr, Mn, Fe and Ni, r²SCAN's couplings are usually too strong (judging by Alaei et al., arXiv:2504.15764). Classical spins order too low, which partly hides that in the temperature.", "The remaining notes are on the crystal's structure and ground state.", "Without a U, the gap in r²SCAN of a compound with moments on an open d shell can be several times too narrow."]}, "run_times": {"this_property": ["r²SCAN single point (5 atoms, 147 k-points, spin-polarised, light settings): 6 s on 4 vCPUs (AMD EPYC).", "r²SCAN single point with exchange couplings (5 atoms, 243 k-points, spin-polarised): 3.7 min on 4 vCPUs (Intel Xeon).", "UppASD, classical Heisenberg Monte Carlo temperature scan with the model's ground state and spin waves (2 spins and 192 couplings per cell, supercells of some thousands of spins): 3.3 min on 2 vCPUs (AMD EPYC).", "Together these used 22 vCPU-minutes."]}}